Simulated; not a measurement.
{"formula": "Sr11In7", "space_group": "Fm-3m", "property": "surface energy and work function", "of": {"face": "(1 1 1)", "terminations": ["Sr, with In at 0.72 Å beneath it as cut", "In, with 3 Sr at 0.61 Å beneath it as cut"]}, "method": {"name": "r²SCAN on a slab", "program": "dft", "known_error": "In our r²SCAN tests on four faces of Fe and Ni, work functions were 0.25 to 1.0 eV too low, and Fe's mean surface energy matched measurement; other magnets' are untested."}, "notes": ["The slab was started in the crystal's magnetic order, and no other was tried at the face.", "The surface stress is rough: in our test on one face of a metal, it went from 0.8 to 1.9 N/m with the mesh and the thickness.", "The cut breaks 13.8 Sr–Sr (4.00 to 4.34 Å) and 10.9 Sr–In (3.43 to 3.90 Å) bonds per nm², for the two new faces together.", "The slab's two sides differ, so its energy and stress are their means, and any pair of numbers is in the order of the terminations.", "The slab is bare and stoichiometric. A learned potential (PET-OMat) chose its cut and starting positions, from which r²SCAN relaxed it, with its middle held. A reconstruction may have been missed, and no other thickness was tried."], "caution": "Some of these results are doubtful; see the notes after them.", "structure": {"cell": {"a": 17.815}, "sites": [["Sr", "4a", 0, 0, 0], ["Sr", "4b", 0.5, 0.5, 0.5], ["Sr", "32f", 0.3705, 0.3705, 0.3705], ["Sr", "48h", 0, 0.1677, 0.1677], ["In", "24e", 0.2813, 0, 0], ["In", "32f", 0.19, 0.19, 0.19]], "relaxed_in": "r²SCAN", "starting_structure": "a calculated one from the Materials Project", "slab": {"atoms": 72, "thickness_A": 10.3, "surface_cell": {"a": 12.6, "b": 21.81, "gamma": 90.0}}}, "values": {"mean_surface_energy_J_per_m2": 0.48, "work_function_eV": [2.93, 2.94], "mean_tensile_surface_stress_averaged_over_directions_N_per_m": 0.6, "outer_atoms_move_out_from_slab_middle_A": [{"Sr": -0.36}, {"In": 0.1}]}, "ground_state": {"method": "r²SCAN", "program": "dft", "energy_above_hull_meV_per_atom": 11, "magnetic_order": "antiferromagnetic"}, "notes_on_the_results": {"notes": ["Another cut of this face, which the learned potential puts about as low or lower, wasn't calculated to the end or failed a check.", "The remaining notes are on the crystal's structure and ground state.", "DFT often gives a metal weak moments that the real one lacks, so this one's may not be real."]}, "run_times": {"this_property": ["The learned potential PET-OMat, first guess at the structure, which DFT may not use (72 atoms): 13 s on 4 vCPUs (AMD EPYC).", "The learned potential PET-OMat, screening and relaxations of candidate slabs, 3 runs (at most 96 atoms): from 54 s (1 face) to 2.3 min (3 faces) on 16 vCPUs (AMD EPYC), summing to 4.6 min.", "r²SCAN relaxation in a fixed cell, 4 runs (72 atoms, 6 k-points, spin-polarised, cell with vacuum): from 6.7 min (5 steps) to 10 min (6 steps) on 32 vCPUs (AMD EPYC), summing to 35 min.", "r²SCAN relaxation in a fixed cell, 5 runs (72 atoms, 9 k-points, spin-polarised, cell with vacuum): from 5.2 min (5 steps) to 18 min (9 steps) on 16 vCPUs (AMD EPYC), summing to 49 min.", "r²SCAN single point, 9 runs (72 atoms, spin-polarised): from 3.9 min (100 k-points) to 21 min (25 k-points, cell with vacuum) on 16 vCPUs (AMD EPYC), summing to 1.7 h.", "Together these used 60 vCPU-hours.", "These runs were for 6 cuts of its faces together."]}}